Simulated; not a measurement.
{"formula": "Ag2VO(P2O7)", "space_group": "P2_1/c", "property": "refractive index and optical absorption", "method": {"name": "r²SCAN+U by independent particles, moved to HSE06's gap, without excitons, local fields, phonons or spin–orbit coupling", "program": "dft", "known_error": "We have no test on magnets, and in our tests on 54 other crystals with direct gaps over 1.2 eV, it missed the refractive index measured below the gap by 3% on average."}, "notes": ["In a magnet one shift for all transitions is crude, and those within an ion's own shell, which colour many such crystals, are missing.", "The onsets share the error of HSE06's gap. In our tests on seven magnetic oxides of Ti or V, HSE06's gap was 0.9 to 2.2 eV wider than the measured one.", "Coordinates of k are in the reciprocal axes of the conventional cell.", "The remaining notes are on the crystal's structure and ground state.", "r²SCAN+U can choose the wrong magnetic order, or give one to a crystal that really has none.", "A U can give moments to a compound with one d electron that really has none, as it does the metal SrVO₃, and VO₂, whose ions really pair."], "caution": "The crystal's structure or ground state is in some doubt; see the notes after the results.", "structure": {"cell": {"a": 7.669, "b": 13.746, "c": 6.278, "beta": 99.32}, "sites": [["Ag", "4e", 0.0323, 0.1448, 0.4246], ["Ag", "4e", 0.45, 0.2096, 0.3507], ["V", "4e", 0.2752, 0.5776, 0.7341], ["P", "4e", 0.1381, 0.1265, 0.965], ["P", "4e", 0.328, 0.5209, 0.2509], ["O", "4e", 0.0366, 0.6405, 0.6873], ["O", "4e", 0.1307, 0.0531, 0.1436], ["O", "4e", 0.2157, 0.2235, 0.0487], ["O", "4e", 0.2175, 0.5415, 0.0301], ["O", "4e", 0.2781, 0.5911, 0.4179], ["O", "4e", 0.2766, 0.0866, 0.8161], ["O", "4e", 0.3954, 0.6728, 0.8174], ["O", "4e", 0.4759, 0.0195, 0.2589]], "relaxed_in": "r²SCAN+U (U = 1 eV on V)", "starting_structure": "a measured one from the Crystallography Open Database"}, "values": {"refractive_index_at_long_wavelengths": 1.85, "electronic_permittivity": 3.43, "refractive_index_at_589_nm": 1.89, "refractive_index_at_589_nm_by_polarisation": {"at 31° from c": 1.82, "at 40° from a": 1.92, "along b": 1.94}, "birefringence_at_long_wavelengths": 0.104, "birefringence_at_589_nm": 0.122, "abbe_number": 28, "onset_of_direct_absorption_at_1_per_μm_eV": 3.84, "onset_above_band_gap_eV": 0.23, "onset_of_direct_absorption_at_10_per_μm_eV": 4.3, "direct_absorption_at_589_nm_per_μm": 0, "efficiency_of_an_ideal_solar_cell_0.5_μm_thick_by_direct_absorption_percent": 0.2}, "ground_state": {"method": "r²SCAN+U", "program": "dft", "energy_above_hull_meV_per_atom": 0, "magnetic_order": "ferrimagnetic", "kind_of_order_is_decided_in_this_method": false}, "notes_on_the_results": {"notes": ["Every transition is moved up by 1.63 eV, which makes the least direct gap 3.68 eV, as in HSE06. The band gap in HSE06 is 3.61 eV, and without phonons nothing is absorbed between the two.", "The transition across r²SCAN+U's least direct gap, at a point near k = (0.17, 0.5, 0), is forbidden or nearly so: its Kane energy 2|p|²/m is under 0.01 eV. The first transition at that point whose mean Kane energy is 1 eV or more lies 2.76 eV higher.", "Some polarisation reaches 1 per μm at 3.80 eV, and at 3.89 eV all of them do, a spread of 0.09 eV. The first polarisation lies at 31° from c and the last along a, 70° apart.", "Up to 11 eV, the mean ε₂, smoothed, has peaks of 1.3 at 4.4 eV, 1.9 at 5.2 eV and 2.5 at 8.8 eV.", "The remaining notes are on the crystal's structure and ground state.", "The magnetic order is undecided, since the lowest states are too close to rank with confidence.", "The gap depends on the order: in r²SCAN+U and on the same k-points, another state, with opposed spins and no net moment, has a gap that is 0.18 eV wider."]}, "run_times": {"this_property": ["HSE06 single point with band energies (52 atoms, 12 k-points, bands at 8 k-points, spin-polarised): 5.0 min on 32 vCPUs (AMD EPYC).", "r²SCAN+U single point with independent-particle optics, 2 runs (52 atoms, 64 k-points, spin-polarised): 15 min (1 k-point for the optics, 91 empty bands) and 96 min (165 empty bands) on 16 vCPUs (AMD EPYC).", "Together these used 32 vCPU-hours."]}}